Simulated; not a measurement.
{"formula": "Ca3Rh4Al12", "space_group": "P6_3/mmc", "property": "orbital make-up of the electronic states", "method": {"name": "r²SCAN, with Löwdin's projections of the states", "program": "our DFT code", "known_error": "In our tests on 61 crystals, our DFT code and VASP agreed within 0.05 eV on a centre and 1 point on a share nine times in ten, but another choice of orbitals often changes a share by 10 to 60% of itself, and typically moves a centre by 0.1 eV, or by 0.3 for an early metal's d and 0.7 for a metal's p."}, "notes": ["Our DFT code projects the states on free atoms' orbitals, made orthogonal by Löwdin's method, and our own script averages over energy, so counts and shares are approximate.", "A shell's centre is the mean energy of the middle 80% of its filled states, over all its element's atoms, and its marks are the means around their 10% and 90% points. Its count includes its share of the bonds, so a formally empty shell has one too.", "Energies are from the Fermi level, and states are counted down to −12 eV, or −17 for Al 3p. A shell may have gaps between its marks, so its centre is a mean and needn't be a level. Weight in a distant band can pull a mark far out, and the centre too.", "Densities of states are of both spins, and are converged to about 5%, except beside narrow peaks and in dips. Those at the Fermi level are averaged over about 0.1 eV, so beside a steep edge they take in its tail.", "The rest of the states lies in shells that aren't named, such as most elements' outer s, or in no orbital, as between the atoms. Most metals' empty p shells aren't projected on, so their neighbours' counts and shares take in part of that weight.", "The empty d shell of Ca is projected on for the shares, and not for the counts.", "The d shell of Ca is wide enough to take in part of the neighbours' states, so its weight at the Fermi level can be too high."], "structure": {"cell": {"a": 8.819, "c": 9.505}, "sites": [["Ca", "6h", 0.1938, 0.3876, 0.25], ["Rh", "2a", 0, 0, 0], ["Rh", "6g", 0.5, 0, 0], ["Al", "2b", 0, 0, 0.25], ["Al", "4f", "1/3", "2/3", -0.0023], ["Al", "6h", 0.5612, 0.1224, 0.25], ["Al", "12k", 0.1619, 0.3238, 0.5793]], "relaxed_in": "r²SCAN", "starting_structure": "a measured one from the Crystallography Open Database"}, "values": {"filled_shells": {"Rh 4d": {"electrons_per_atom": 8.5, "centre_eV": -3.11, "lower_mark_eV": -4.9, "upper_mark_eV": -1.5}, "Al 3p": {"electrons_per_atom": 2.3, "centre_eV": -3.55, "lower_mark_eV": -7.5, "upper_mark_eV": -0.7}}, "states_at_the_fermi_level_per_eV_per_atom": 0.27, "mean_states_per_eV_per_atom_in_ranges_from_the_fermi_level": {"−1.5 to 0 eV": 0.39, "−0.3 to 0 eV": 0.29, "0 to 0.3 eV": 0.22, "0 to 1.5 eV": 0.26}, "shares_at_the_fermi_level_percent": {"Al 3p": 54, "Ca 3d": 17, "Rh 4d": 16, "the rest": 13}, "states_at_the_fermi_level_per_eV_per_atom_of_its_element": {"Ca 3d": 0.29, "Rh 4d": 0.2, "Al 3p": 0.23}}, "ground_state": {"method": "r²SCAN", "program": "our DFT code", "energy_above_hull_meV_per_atom": 0, "magnetic_order": "none"}, "notes_on_the_results": {"notes": ["Within 1.5 eV of the Fermi level the density of states, per eV and atom and averaged over about 0.1 eV, is highest (0.48) at −1.40 eV. Within 1.5 eV of the Fermi level it is lowest (0.15) at +0.30 eV."]}, "run_times": {"this_property": ["Our DFT code, r²SCAN single point with density of states, 2 runs (38 atoms, 100 k-points, 567-point k-mesh for the density of states): 46 s each on 16 vCPUs (AMD EPYC).", "Of these, the runs added for the analysis of the shells (methods run: r²SCAN) used 12 vCPU-minutes.", "Of these, the runs added for the analysis of the Fermi level (methods run: r²SCAN) used 12 vCPU-minutes.", "A calculation may also rest on runs that weren't added for it."]}}